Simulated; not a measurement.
{"formula": "In2NpBr8", "space_group": "C2/m", "property": "band gap", "method": {"name": "HSE06, without phonons or spin–orbit coupling", "program": "dft", "known_error": "We have no test on such magnets, and in our tests on four magnetic dioxides of actinides HSE06 missed the measured gap by 0.3 eV on average."}, "notes": ["The least direct gap is taken within one spin.", "Spin–orbit coupling, which is left out, splits a partly filled f shell, and may change this gap markedly.", "Coordinates of k are in the reciprocal axes of the conventional cell.", "The remaining notes are on the crystal's structure and ground state.", "A partly filled 5f shell has several states in r²SCAN, and a calculation can end in one that is up to 0.1 eV per atom above the lowest, with another gap and another ranking of the magnetic orders.", "The ground state's moments on neptunium are the spins alone, without the orbital moments that spin–orbit coupling brings. The real moments on neptunium, and their order, may be quite different, or they may vanish.", "r²SCAN puts the filled 5f levels of neptunium too high and the empty ones too low, so the real gap may be much wider than r²SCAN's, as it was by 1.5 to 2 eV in our tests of three dioxides.", "r²SCAN+rVV10 can choose the wrong magnetic order, or give one to a crystal that really has none."], "caution": "The crystal's structure or ground state is in some doubt; see the notes after the results.", "structure": {"cell": {"a": 12.908, "b": 7.982, "c": 9.135, "beta": 119.68}, "sites": [["In", "4i", 0.0997, 0, 0.6574], ["Np", "2a", 0, 0, 0], ["Br", "4i", 0.2139, 0, 0.2776], ["Br", "4i", 0.315, 0, 0.7497], ["Br", "8j", 0.0793, 0.2402, 0.8459]], "relaxed_in": "r²SCAN+rVV10", "starting_structure": "a calculated one from the Alexandria database"}, "values": {"band_gap_eV": 2.32, "gap_type": "indirect, but nearly direct", "valence_top_at": "zone-boundary point k = (0, 0, 0.5)", "conduction_bottom_at": "zone-boundary point k = (1, 0, 0)", "least_direct_gap_eV": 2.33, "least_direct_gap_at": "zone-boundary point k = (1, 0, 0)", "band_gap_with_spin_orbit_eV": null}, "ground_state": {"method": "r²SCAN+rVV10", "program": "dft", "energy_above_hull_meV_per_atom": 159, "band_gap_eV": 1.36, "band_gap_with_spin_orbit_eV": 1.38, "magnetic_order": "ferromagnetic", "kind_of_order_is_decided_in_this_method": false}, "notes_on_the_results": {"notes": ["Both edges belong to the majority spin.", "HSE06 with spin–orbit coupling isn't set up here for magnets. The change that the coupling makes in r²SCAN+rVV10 would leave a gap of 2.35 eV, but what it does to this partly filled shell there needn't hold in HSE06.", "The remaining notes are on the crystal's structure and ground state.", "The crystal's relaxation moved far from the starting structure.", "The magnetic order is undecided, since the lowest states are too close to rank with confidence. The spins lie 7.6 Å or more apart and hardly couple, so they would be paramagnetic at all but the lowest temperatures.", "The gap depends on the order: in r²SCAN+rVV10 and on the same k-points, another state, with opposed spins and no net moment, has a gap that is 0.12 eV wider."]}, "run_times": {"this_property": ["HSE06 single point with band energies, 2 runs (11 atoms, 18 k-points, bands at 5 k-points, spin-polarised): 2.7 to 3.8 min each on 16 vCPUs (AMD EPYC).", "PBEsol+U single point, 2 runs (11 atoms, 9 k-points, spin-polarised): 5 to 9 s each on 4 vCPUs (AMD EPYC).", "PBEsol+U search for the lowest filling of the orbitals (11 atoms, 9 k-points, spin-polarised, light settings): 46 s on 4 vCPUs (AMD EPYC).", "Together these used 1.8 vCPU-hours."]}}